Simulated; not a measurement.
{"material": "amorphous In₆₃Ge₂₈Sn₉ oxide", "family": "amorphous oxide semiconductors", "design": {"base": "In", "second": "Sn", "second_percent": 9, "third": "Ge", "third_percent": 28, "fourth": null, "fourth_percent": 0}, "nominal_atomic_percent": {"Ge": 10.43, "In": 23.46, "O": 62.76, "Sn": 3.35}, "method": "One cell of this glass, which learned potentials quenched from the melt and DFT then relaxed. One cell's values scatter about the glass's. Springs kept the hot anions from pairing. So fast a quench leaves more disorder than a real glass has, and the composition may really crystallise or unmix. VASP then calculated the cells in r²SCAN+rVV10 at one k-point, without spin. A cell counts as relaxed if no force is over 0.15 eV/Å. A learned potential proposes how the ions follow a strain or a field, and directions in which it slides are pinned. That can leave one cell's modulus a fifth too high. The moduli are Voigt's averages, an upper bound. Neighbours are counted within 1.32 times the cation's usual distance to its three nearest anions, and their means are over the cations. The mean bond length averages each kind of bond's median. The formation energy is from the elements' crystals and molecules, whose runs had their own cutoff and k-meshes, with no correction. The electrons' responses are plain r²SCAN's. ε∞ is from our DFT code, by perturbation theory on a 3×3×3 mesh, with the cells as VASP had relaxed them. The ions' part of κ is VASP's, with Born charges from a finite field at one k-point. The spectrum is VASP's, of independent electrons on a 3×3×3 mesh, with the empty bands raised by HSE06's shift. Tauc's line is fitted where α is 30,000 to 200,000 per cm, and no gap is given where it ends well below the cells' lowest transitions. The index is at 633 nm, from our DFT code's ε∞, with that spectrum's dispersion.", "check_against_measurements": {"summary": "Against measurements on dense films and bulk glasses of oxides and oxynitrides, this method's mean error, and its root-mean-square error in a change, were: density 1% low and 5% (45 cases); Young's modulus 18% low and 21% (29 cases); index 1% high and 3% (34 cases); dielectric constant κ 3% low and 37% (76 cases); Tauc gap 13% low and 23% (31 cases, and 1 with no value). Over amorphous materials of all sorts, they were 1% high and 2% for 50 bond lengths, and 1% high and 13% for 53 coordination numbers. No formation energy or thermal conductivity was compared. Those cases had ε∞ from VASP's finite field at one k-point, so the index and κ with our DFT code's ε∞ haven't been compared with measurements.", "properties": {"density": {"bar": "met", "least_change_taken_as_resolved": "12%"}, "Young's modulus": {"bar": "missed, with an error in a change of 21% (23% among films), against a bar of 11% and 64% for predicting no change", "least_change_taken_as_resolved": "26%"}, "refractive index": {"bar": "missed, with an error in a change of 4.1% among films, against a bar of 3.5% and 19% for predicting no change", "least_change_taken_as_resolved": "7%"}, "dielectric constant κ": {"bar": "missed, with an error in a change of 37% (45% among films), against a bar of 15% and 90% for predicting no change", "least_change_taken_as_resolved": "57%"}, "mean bond length": {"bar": "missed, with an error in a change of 2.7% among films, against a bar of 2% and 22% for predicting no change", "least_change_taken_as_resolved": "4%"}, "mean coordination number": {"bar": "missed, with an error in a change of 13% (15% among films), against a bar of 10% and 69% for predicting no change", "least_change_taken_as_resolved": "17%"}}}, "atoms_in_the_cell": {"Ge": 11, "In": 24, "O": 64, "Sn": 3}, "density_g_per_cm3": 6.361, "youngs_modulus_gpa": 108.155, "mean_coordination": 5.553, "mean_bond_length_angstrom": 2.069, "formation_energy_ev_per_atom": -1.792, "static_dielectric_constant": 14.83, "refractive_index": 2.087, "bulk_modulus_gpa": 100.841, "shear_modulus_gpa": 40.929, "electronic_dielectric_constant": 4.159, "hse06_gap_between_levels_at_gamma_ev": 2.47, "failures": [], "structure_from_the_learned_potential": {"cubic_cell_side_angstrom": 10.919, "positions_angstrom": {"Ge": [[8.194, 1.562, 7.011], [1.223, 6.514, 5.116], [2.368, 7.626, 2.542], [8.605, 7.993, 1.009], [2.384, 9.578, 10.536], [6.239, 5.672, 10.714], [4.089, 3.329, 10.34], [10.619, 3.6, 6.019], [3.055, 4.655, 2.198], [5.906, 9.999, 6.626], [9.168, 1.538, 10.765]], "In": [[10.266, 7.189, 8.529], [5.245, 8.916, 0.821], [7.818, 4.492, 8.156], [4.841, 8.321, 8.784], [2.794, 3.753, 5.135], [0.021, 10.859, 8.569], [2.921, 0.95, 7.733], [5.984, 1.164, 9.502], [6.122, 5.364, 3.359], [2.205, 6.363, 10.031], [7.954, 9.46, 8.959], [9.681, 5.791, 3.469], [1.49, 0.366, 4.799], [0.151, 10.338, 1.872], [9.735, 4.758, 0.291], [7.542, 9.75, 3.304], [5.168, 1.777, 5.342], [2.251, 8.542, 7.348], [4.441, 8.573, 4.482], [4.305, 5.065, 7.575], [3.62, 0.322, 2.421], [10.047, 9.466, 5.816], [0.825, 3.444, 9.244], [8.519, 2.641, 3.929]], "O": [[1.53, 1.063, 2.623], [6.315, 5.614, 7.234], [2.801, 1.72, 5.649], [9.177, 0.182, 9.679], [10.724, 5.224, 5.29], [6.041, 10.072, 4.869], [2.424, 5.567, 6.004], [3.097, 9.939, 8.853], [3.58, 10.536, 0.515], [2.411, 6.137, 1.458], [4.935, 0.55, 7.046], [9.634, 2.99, 9.882], [4.297, 8.927, 6.64], [7.283, 1.951, 5.528], [7.849, 5.108, 10.214], [3.484, 6.834, 8.228], [8.806, 6.294, 7.38], [9.248, 9.36, 1.889], [1.037, 3.433, 7.066], [7.03, 8.143, 1.814], [5.271, 4.571, 9.672], [5.78, 10.589, 2.049], [6.03, 7.34, 10.231], [5.587, 5.462, 1.357], [6.655, 8.465, 7.404], [0.596, 7.722, 6.271], [6.936, 3.441, 2.844], [4.09, 4.839, 3.573], [7.283, 2.397, 8.331], [10.188, 1.316, 1.274], [1.184, 7.978, 9.13], [0.774, 10.266, 10.599], [7.497, 1.54, 0.256], [1.764, 3.926, 3.246], [0.097, 5.513, 9.593], [5.837, 7.033, 4.692], [7.339, 10.857, 7.414], [6.021, 9.964, 9.772], [0.7, 3.792, 0.549], [8.436, 8.421, 4.936], [9.695, 3.889, 2.438], [3.247, 3.469, 0.979], [4.594, 3.622, 6.166], [9.764, 9.136, 7.862], [5.177, 2.133, 0.321], [7.943, 5.478, 4.523], [10.561, 2.519, 4.582], [2.603, 7.512, 4.325], [9.068, 3.369, 6.822], [4.119, 8.112, 2.422], [10.777, 10.289, 4.081], [0.558, 6.795, 3.453], [4.74, 1.854, 3.311], [9.26, 6.436, 1.5], [1.34, 1.48, 8.966], [1.542, 8.801, 1.578], [2.783, 4.387, 9.4], [4.165, 2.176, 8.978], [7.923, 0.876, 3.02], [8.871, 8.032, 10.201], [3.425, 8.079, 10.615], [1.321, 10.406, 6.809], [9.749, 0.747, 6.798], [3.155, 10.217, 4.119]], "Sn": [[7.383, 6.913, 6.005], [0.469, 2.742, 2.214], [6.343, 1.699, 1.966]]}}, "structure_relaxed_by_dft": {"cubic_cell_side_angstrom": 10.881, "positions_angstrom": {"Ge": [[8.183, 1.544, 6.948], [1.232, 6.486, 5.156], [2.266, 7.586, 2.598], [8.561, 7.988, 0.998], [2.323, 9.46, 10.468], [6.194, 5.647, 10.715], [4.049, 3.282, 10.323], [10.592, 3.566, 5.964], [3.037, 4.648, 2.2], [5.916, 9.936, 6.598], [9.111, 1.613, 10.681]], "In": [[10.297, 7.177, 8.455], [5.179, 8.837, 0.864], [7.84, 4.433, 8.203], [4.843, 8.278, 8.76], [2.787, 3.719, 5.131], [0.027, 10.83, 8.544], [2.922, 0.921, 7.702], [5.928, 1.149, 9.435], [6.062, 5.368, 3.359], [2.213, 6.327, 10.034], [7.939, 9.424, 8.927], [9.626, 5.846, 3.488], [1.523, 0.317, 4.755], [0.136, 10.332, 1.825], [9.733, 4.797, 0.307], [7.517, 9.757, 3.272], [5.138, 1.723, 5.307], [2.274, 8.495, 7.31], [4.438, 8.559, 4.443], [4.31, 5.008, 7.566], [3.588, 0.423, 2.318], [9.968, 9.477, 5.802], [0.831, 3.442, 9.199], [8.428, 2.746, 3.915]], "O": [[1.497, 1.07, 2.598], [6.32, 5.543, 7.265], [2.813, 1.681, 5.631], [9.113, 0.238, 9.613], [10.691, 5.209, 5.268], [6.048, 10.045, 4.837], [2.448, 5.535, 6.009], [3.108, 9.884, 8.816], [3.532, 10.415, 0.507], [2.347, 6.105, 1.458], [4.972, 0.534, 7.065], [9.59, 3.06, 9.769], [4.309, 8.898, 6.598], [7.245, 1.954, 5.484], [7.821, 5.088, 10.264], [3.479, 6.792, 8.196], [8.808, 6.225, 7.387], [9.163, 9.404, 1.838], [1.06, 3.403, 7.007], [6.995, 8.052, 1.843], [5.272, 4.503, 9.681], [5.788, 10.539, 2.017], [6.028, 7.315, 10.212], [5.456, 5.468, 1.371], [6.656, 8.395, 7.387], [0.556, 7.634, 6.356], [6.877, 3.486, 2.754], [4.04, 4.862, 3.598], [7.264, 2.347, 8.288], [10.123, 1.364, 1.231], [1.226, 8.016, 9.177], [0.75, 10.265, 10.56], [7.437, 1.706, 0.205], [1.75, 3.902, 3.252], [0.141, 5.524, 9.551], [5.815, 6.994, 4.719], [7.404, 10.761, 7.288], [6.019, 9.933, 9.722], [0.684, 3.766, 0.55], [8.442, 8.316, 4.905], [9.639, 3.95, 2.436], [3.223, 3.425, 1.01], [4.604, 3.586, 6.132], [9.747, 9.116, 7.846], [5.044, 1.992, 0.334], [7.907, 5.381, 4.53], [10.508, 2.509, 4.506], [2.528, 7.627, 4.424], [9.04, 3.343, 6.768], [4.055, 7.99, 2.446], [10.765, 10.194, 4.049], [0.616, 6.745, 3.446], [4.731, 1.882, 3.277], [9.324, 6.489, 1.512], [1.347, 1.484, 8.93], [1.476, 8.738, 1.558], [2.78, 4.367, 9.389], [4.143, 2.2, 8.898], [7.907, 0.932, 3.004], [8.857, 8.003, 10.158], [3.447, 8.001, 10.588], [1.338, 10.351, 6.773], [9.764, 0.751, 6.732], [3.222, 10.244, 4.037]], "Sn": [[7.371, 6.831, 6.02], [0.419, 2.756, 2.245], [6.326, 1.705, 1.934]]}}, "run_times": ["r²SCAN response to a field in our DFT code, 4 runs (102 atoms): 28 to 34 s each on one H100."]}